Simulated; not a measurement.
{"formula": "Ti6GaSb2", "space_group": "P-62m", "property": "plasma frequency and Fermi velocity", "method": {"name": "r²SCAN", "program": "The DFT code and BoltzTraP2 26.3.1", "known_error": "In our tests on 28 metals, its plasma frequencies missed the measured ones by 13% in the median and were mostly too high, most of all in the magnets Fe and FeSn, at 1.7 and 2.6 times the measured."}, "notes": ["BoltzTraP2 interpolated the bands from 140 irreducible k-points. The sums over the Fermi surface are at 300 K, without spin–orbit coupling. The plasma frequency is Drude's, unscreened. All electrons are taken to have one mean free path λ, which isn't calculated. Correlations that make electrons heavier are left out."], "structure": {"cell": {"a": 7.107, "c": 3.717}, "sites": [["Ti", "3f", 0.3954, 0, 0], ["Ti", "3g", 0.7595, 0, 0.5], ["Ga", "1a", 0, 0, 0], ["Sb", "2d", "1/3", "2/3", 0.5]], "relaxed_in": "r²SCAN", "starting_structure": "a calculated one from the Open Quantum Materials Database"}, "values": {"plasma_frequency_eV": 1.77, "rms_fermi_velocity_1e5_m_per_s": 2.12, "resistivity_times_mean_free_path_1e-16_ohm_m2": 35.8, "lowest_plasma_frequency_eV": 1.32, "highest_plasma_frequency_eV": 2.44, "resistivity_times_mean_free_path_along_best_axis_1e-16_ohm_m2": 19.6, "resistivity_times_mean_free_path_along_worst_axis_1e-16_ohm_m2": 61.3}, "ground_state": {"method": "r²SCAN", "program": "dft", "energy_above_hull_meV_per_atom": 16, "magnetic_order": "none"}, "notes_on_the_results": {"notes": ["The plasma frequency is 1.32 eV in the ab plane and 2.44 along c, with a root mean square of 1.77. On their own k-mesh, these sums have 0.48 states per eV and atom at the Fermi level.", "The resistivity times λ is 61.3 × 10⁻¹⁶ Ω m² in the ab plane and 19.6 along c, with a harmonic mean of 35.8."]}, "run_times": {"this_property": ["r²SCAN single point with band energies (9 atoms, 396 k-points, bands at 56 k-points): 22 s on 4 vCPUs (AMD EPYC).", "r²SCAN single point with band energies, 2 runs (9 atoms, 396 k-points): 10 s (bands at 140 k-points) and 16 s (bands at 320 k-points) on 16 vCPUs (AMD EPYC).", "BoltzTraP2, band interpolation and Boltzmann transport, 2 runs (9 atoms, 10 bands): 4 s (56 irreducible k-points) and 4 s (140 irreducible k-points) on 4 vCPUs (AMD EPYC).", "Together these used 8.9 vCPU-minutes."]}}